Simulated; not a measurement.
{"step": "Rh(EtCp)(cod)* → Rh(cod)* + (EtCp)*", "covered_by": "NH*, 14 in the cell, or 7.9 a nm²", "abbreviations": {"EtCp": "ethylcyclopentadienyl, C7H9", "cod": "1,5-cyclooctadiene, C8H12"}, "face": "Rh(211)", "about": "Part of a network of reactions for the thermal atomic layer deposition of Rh on itself. The slab was cut from the crystal at rev-vdW-DF2's lattice (a = 3.811 Å), and is 8.4 Å thick, with its lowest 50% of atoms held. It has (111) terraces three atoms wide, between (100) steps. In rev-vdW-DF2's tests of this slab with Cl, CO and an adatom, a finer k-mesh than the energies' moved an energy of adsorption by up to 0.02 eV (1.3%), a wider cell (where the site was the same) by 0.006 eV (0.4%), and more held layers by 0.03 eV (1.7%), where the percentages are of those energies' mean size. The clean slab has no moment in rev-vdW-DF2, but r²SCAN+rVV10 has a magnetic state that is 2 meV an atom lower, which isn't used.", "method": "Plane-wave PAW DFT in our DFT code. rev-vdW-DF2 made the structures and vibrations, from starts that learned potentials proposed, and r²SCAN+rVV10, optB88-vdW and RPBE are single points on those structures. optB88-vdW is close kin to rev-vdW-DF2, so their agreement shows little. RPBE has no dispersion, so it binds large fragments too weakly, to the slab and to each other. A star marks what is adsorbed. Energies are electronic, with no zero-point energy unless they say so. PET-MAD ran with D3 dispersion. The slab is Rh120, with its lowest 60 atoms held, in a cell of 1.78 nm² by 30 Å, with a dipole correction. Its k-mesh is 2×2 shifted for structures and 2×2 shifted for energies, which are extrapolated from a Gaussian smearing of 0.2 eV. Each energy had a search for lower electronic states. rev-vdW-DF2's also tested for a magnet, and the other methods have spin only where it found one. In a bond or a structure the slab's atoms are marked (s) and the layer's (l), and z is from the slab's highest atom under the layer alone. Atoms count as bonded within 1.22 times the sum of their covalent radii plus 0.1 Å, and hollows of different stacking aren't told apart. Wavenumbers are with the slab held still, so by the reduced mass the stretch of a bond to one of its atoms is too low, by up to about half where that atom is much the lighter. The layer is held still too, so the stretch of a heavy atom's bond to one of its light atoms can be several times too low. The layer's copies are spectators, and whatever the equation names is added to them. Every structure has that same count, which stay whole on the slab but are arranged anew, and its energy is taken against the layer alone, as its own search arranged it, which needn't be the lowest way. What is added can squeeze the spectators into the rest of a small cell, which can cost more than on a wide face at this coverage. Only a metal atom that is added, bare or in a complex, may bond to spectators, and not if one of its ligands is their like. Any other bond to one counts as another species, and so as another step. Whether such a layer would form, or last at a process's temperature, isn't tested here. Each reactant and product is at its lowest found, in a cell of its own with the whole layer. But Rh(EtCp)(cod)* was sought by landing the free molecule, so a lower form may lie behind a barrier. A path may pass through such a form, and the values still count from the given one.", "the_layer_alone_in_rev-vdW-DF2": {"copies_by_their_bonds": {"N to 3 Rh": 10, "N to 4 Rh": 4}}, "search": "The learned potential PET-MAD began 32 scans, tried tops in 96 further arrangements of the spectators, and refined the lowest. A further search put DFT's top on the clean face among the spectators. DFT tried only the lowest few paths, and a lower one may exist. Moves between sites, of the spectators too, are taken to be faster than the step.", "known_errors": ["Against 15 barriers of small molecules on Ru, Rh, Ir and NiAl, derived from measurements (three are those of functionals that match molecular beams, one of them RPBE), the mean absolute error was 0.41 eV (46% of the mean size) in rev-vdW-DF2, 0.50 (55%) in r²SCAN+rVV10, 0.35 (39%) in optB88-vdW and 0.16 (18%) in RPBE. On average rev-vdW-DF2 put the 7 from the gas 0.56 eV (77%) too low, the 5 splittings on the surface 0.29 eV (31%) too low and the 3 recombinations 0.28 eV (22%) too high. In rev-vdW-DF2, 29 differences between them of over 0.2 eV (0.87 on average) were 58% off, and 86% had the right sign. So rev-vdW-DF2 missed our pass mark (0.2 eV and 25%, with differences under 50% off and 85% right in sign). RPBE met it. Trends between faces are barely tested. No measured case had a halogen, a precursor or a large ligand, or was on Mo or a silicide.", "In all 26 whole reactions that were checked against tabulated enthalpies (of metal halides, carbonyls and RuO₄), all four methods put the way from the gaseous precursor to the film too far uphill, by a mean 1.6 to 1.9 eV a molecule (47% to 57% of the mean size). Their spread doesn't show this error, and how it's shared among the steps is unknown.", "That check is of clean faces. Among spectators only two values were checked, water's binding among O on Ru and CO's barrier to burning among O on Rh (with 0.44 of a layer, against the measured 0.5), and the mean absolute error was 0.18 eV (20% of the mean size) in rev-vdW-DF2, 0.33 (37%) in r²SCAN+rVV10, 0.18 (21%) in optB88-vdW and 0.27 (30%) in RPBE. These are too few for a pass.", "A lower arrangement may exist. A fragment that is no step's reactant has seldom had such a start.", "Of 161 random states and tops on covered faces, a search twice as long from another seed found one lower by over 0.1 eV for 29 (18%), by 1.12 eV at most, and only a higher one for 25. It found one for 1 of the 2 that had none.", "In 14 random cases with no spin in the narrower cells, VASP's r²SCAN+rVV10 gave the saddles' heights over their two ends within 0.008 eV of this program's on average (1.0% of their mean size), and 0.04 eV at worst."], "outcome": "On the lowest proposed path DFT couldn't converge this step's saddle, so the barrier is only an estimate, which may be too high or too low. The top is no stationary point: DFT relaxed it with its reacting coordinates held where PET-MAD's path was highest, and with springs on any other bond within the adsorbate that was about to part. ", "top_above_the_reactants_eV": {"clean": {"rev-vdW-DF2": 0.45, "r²SCAN+rVV10": 0.51, "optB88-vdW": 0.47, "RPBE": 0.39}}, "top_above_the_free_molecule_eV": {"clean": {"rev-vdW-DF2": -2.79, "r²SCAN+rVV10": -3.38, "optB88-vdW": -2.7, "RPBE": 0.7}}, "in_rev-vdW-DF2": {"apart": {"Rh(EtCp)(cod)*": "no bond to the slab"}, "at_the_top": {"bonds_to_the_slab_Å": {"Rh1–Rh(s)": [2.71, 2.83, 2.86], "C9–Rh(s)": [2.38], "C10–Rh(s)": [2.1], "C12–Rh(s)": [2.27], "C14–Rh(s)": [2.22]}, "own_bonds_Å": {"C2–C6": 1.54, "C6–C9": 1.5, "C9–C10": 1.45, "C10–C12": 1.46, "C12–C14": 1.43, "C9–C16": 1.43, "C14–C16": 1.44, "Rh1–C18": 2.17, "Rh1–C20": 2.16, "C18–C20": 1.41, "C20–C22": 1.52, "C22–C25": 1.56, "Rh1–C28": 2.15, "C25–C28": 1.52, "Rh1–C30": 2.15, "C28–C30": 1.42, "C30–C32": 1.51, "C18–C35": 1.52, "C32–C35": 1.54}, "bader_charge_e": -0.18, "bader_charges_e": {"Rh1": 0.28, "C2": 0.03, "C6": 0.06, "C9": -0.07, "C10": -0.1, "C12": -0.1, "C14": -0.09, "C16": -0.07, "C18": -0.1, "C20": -0.08, "C22": 0.04, "C25": 0.04, "C28": -0.08, "C30": -0.08, "C32": 0.03, "C35": 0.04}, "work_function_eV": {"the_layer_alone": 3.48, "with_it": 3.29}, "wavenumbers_cm-1": "57i 50 59 74 80 86 96 98 107 110 142 162 186 215 224 253 279 281 308 325 338 346 367 419 442 477 486 565 567 599 604 653 684 693 733 749 754 766 774 783 794 808 836 840 846 872 877 903 924 940 960 963 979 994 1002 1019 1033 1049 1056 1076 1140 1154 1169 1170 1185 1192 1213 1217 1237 1258 1272 1278 1298 1298 1309 1331 1338 1348 1351 1355 1411 1420 1421 1431 1434 1440 1446 1449 1451 1462 2866 2871 2896 2903 2922 2926 2927 2933 2952 2961 2963 2979 2994 2997 3002 3030 3051 3060 3076 3103 3243", "to_the_nearest_spectators_Å": ["H31–H(l) 1.79", "H11–H(l) 2.06", "Rh1–H(l) 2.41"]}}, "notes": ["Rh(EtCp)(cod)* is bound differently on the clean face (Rh to 5 Rh; C to 1 Rh (×5)), so the two faces' values are of unlike states.", "In RPBE the reactant lies above the free molecule at this structure, so barriers and rates from that state mean little there."], "doubts": ["The barrier to getting through the layer from the gas has no estimate here, and may be what limits this step.", "Some of these results are doubtful; see the notes after them."], "notes_on_the_results": {"doubts": ["Rh(EtCp)(cod)* on the clean face has a ring that lies on the slab, and holds its Rh by only one carbon, so it's well on the way to splitting.", "In rev-vdW-DF2 1 of 5 starts of Rh(EtCp)(cod)* on the clean face didn't stay as they were.", "Another path has a saddle in rev-vdW-DF2, at +0.63 eV from this top."]}, "run_times": ["a search for a fragment's layers with the learned potential PET-MAD (200 atoms): 6,459 s on 16 vCPUs (Intel Xeon).", "anneals by molecular dynamics, and relaxations with a learned potential, and not DFT (148 atoms): 104 s on one shared H100.", "relaxations with a learned potential, and not DFT (148 atoms): 1 s on one shared H100.", "rev-vdW-DF2 relaxation of a slab in our DFT code, 4 runs (148 atoms): 178 to 219 s each on 16 vCPUs (AMD EPYC).", "rev-vdW-DF2 single point on a slab in our DFT code, with a search for lower electronic states, 4 runs (148 to 185 atoms): 140 to 2,606 s each on 16 vCPUs (AMD EPYC, Intel Xeon).", "a search for a fragment's poses with the learned potential PET-MAD (157 atoms): 3,440 s on 16 vCPUs (AMD EPYC).", "a search for a step's saddles with the learned potential PET-MAD, 3 runs (157 to 185 atoms): 2,166 to 6,097 s each on 16 vCPUs (AMD EPYC, Intel Xeon).", "a search for a fragment's poses among spectators with the learned potential PET-MAD (185 atoms): 3,024 s on 16 vCPUs (Intel Xeon).", "rev-vdW-DF2 search for a saddle and its ends in our DFT code, with the learned potential PET-MAD choosing the steps, 2 runs (185 atoms): 1,711 to 15,608 s each on 16 vCPUs (AMD EPYC, Intel Xeon).", "r²SCAN+rVV10 single point on a slab in our DFT code, with a search for lower electronic states, 2 runs (148 to 185 atoms): 576 to 606 s each on 16 vCPUs (Intel Xeon).", "optB88-vdW single point on a slab in our DFT code, with a search for lower electronic states, 2 runs (148 to 185 atoms): 145 to 209 s each on 16 vCPUs (AMD EPYC, Intel Xeon).", "RPBE single point on a slab in our DFT code, with a search for lower electronic states, 2 runs (148 to 185 atoms): 167 to 284 s each on 16 vCPUs (Intel Xeon).", "rev-vdW-DF2 force constants of an adsorbate by finite differences in our DFT code, 7 runs (185 atoms): 1,827 to 3,681 s each on 16 vCPUs (AMD EPYC, Intel Xeon)."]}